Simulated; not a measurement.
{"formula": "Rb2MgCrF6", "space_group": "I4/mmm", "property": "band gap", "method": {"name": "HSE06, without phonons or spin–orbit coupling", "program": "dft", "known_error": "In our tests on 44 magnetic insulators of 3d metals, HSE06 missed the measured gap, mostly an edge of absorption, by 0.7 eV on average, and was usually too wide."}, "notes": ["Those differ slightly, which adds to the error of any difference between the runs, and can by itself fail a check.", "The least direct gap is taken within one spin.", "Excitations within a partly filled d shell can absorb light far below this gap.", "Coordinates of k are in the reciprocal axes of the conventional cell.", "The remaining notes are on the crystal's structure and ground state.", "r²SCAN+U can choose the wrong magnetic order, or give one to a crystal that really has none."], "caution": "The crystal's structure or ground state is in some doubt; see the notes after the results.", "values": {"band_gap_eV": 4.44, "gap_type": "indirect, but nearly direct", "valence_top_at": "Γ", "conduction_bottom_at": "zone-boundary point k = (0.5, 0.5, 0.5)", "least_direct_gap_eV": 4.47, "least_direct_gap_at": "zone-boundary point k = (0.5, 0.5, 0.5)", "sizes_of_the_largest_moments_within_atomic_spheres_μB": {"Cr": 3.15}}, "structure": {"cell": {"a": 5.7, "c": 8.839}, "sites": [["Rb", "4d", 0, 0.5, 0.25], ["Mg", "2a", 0, 0, 0], ["Cr", "2b", 0, 0, 0.5], ["F", "4e", 0, 0, 0.2219], ["F", "8h", 0.2519, 0.2519, 0]], "relaxed_in": "r²SCAN+U (U = 1 eV on Cr)", "starting_structure": "a calculated one from the Alexandria database"}, "ground_state": {"method": "r²SCAN+U", "program": "dft", "energy_above_hull_meV_per_atom": 24, "band_gap_eV": 2.43, "magnetic_order": "ferromagnetic", "kind_of_order_is_decided_in_this_method": false}, "notes_on_the_results": {"notes": ["Both edges belong to the majority spin.", "The remaining notes are on the crystal's structure and ground state.", "The lowest calculated mixture of competing phases rests on the fitted energy of Cr, with which that metal's compounds are usually off by 0.1 eV for each of its atoms, and seldom by over 0.3. Alloys and other metal-rich compounds of Cr are left out in r²SCAN+U, and one of them might lower the mixture.", "The magnetic order is undecided, since the lowest states are too close to rank with confidence.", "The search for the ground state also went on from the structure and moments of another calculation of this crystal, which had ended lower than its usual starts, and whose times aren't counted here. That calculation began from its own structure, in space group I4/mmm, which may have been a measured one."]}, "run_times": {"this_property": ["HSE06 single point with band energies (10 atoms, 75 k-points, bands at 5 k-points, spin-polarised): 1.9 min on 16 vCPUs (Intel Xeon).", "PBEsol+U single point (10 atoms, 16 k-points, spin-polarised): 14 s on 4 vCPUs (Intel Xeon).", "PBEsol+U single point (10 atoms, 16 k-points, spin-polarised): 5 s on 16 vCPUs (Intel Xeon).", "PBEsol+U search for the lowest filling of the orbitals (10 atoms, 16 k-points, spin-polarised, light settings): 12 s on 4 vCPUs (Intel Xeon).", "HSE06 single point with band energies (10 atoms, 75 k-points, bands at 5 k-points, spin-polarised): 1.7 min on 16 vCPUs (Intel Xeon).", "Together these used 60 vCPU-minutes."]}}